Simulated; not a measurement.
{"reaction": "CoCp(CO)(NCMe) → CoCp(CO) + MeCN", "what": "Loss of NCMe from (acetonitrile)(carbonyl)(cyclopentadienyl)cobalt as a neutral molecule, in the gas", "ligands": {"Cp": "cyclopentadienyl", "CO": "carbonyl", "NCMe": "acetonitrile"}, "about": "Each species is calculated as one uncharged molecule in vacuum, in its lowest form found, whatever its form in a real solid, liquid or vapour. Molecules are chosen to fill series, and some have never been made.", "series": ["Loss of NCMe from MCp(CO)(NCMe) as a neutral molecule, in the gas", "Loss of L from CoCp(CO)L as a neutral molecule, in the gas"], "method": {"program": "The DFT code, in Gaussian basis sets, with all electrons and scalar relativity (X2C).", "structures": "Shapes, conformers and spins were searched with the learned potential OrbMol-v2. The lowest few of each spin were then relaxed in PBE0-D3(BJ), which also gave the harmonic vibrations. That used x2c-TZVPPall on C and H, and the energies' basis on other atoms.", "energies": "Single points on those structures, each with a search for lower electronic states, in x2c-TZVPPall (quadruple zeta from K on) with added diffuse functions, and with no counterpoise correction. Open shells are unrestricted, and so is a singlet where that lowers it. Each species has the spin that is lowest in ωB97M-V, which is the main method. ωB97M(2) is a double hybrid. Its second-order term can fail badly for a partly filled d shell, above all in the first row.", "CCSD(T)": "On restricted Hartree–Fock orbitals, in x2c-TZVPPall, plus MP2's change on going to x2c-QZVPPall with added diffuse functions. Hf to Hg instead have cc-pwCVTZ-PP and cc-pwCVQZ-PP, with core potentials. The valence is correlated, with any shells just under it, and the rest is frozen. It isn't extrapolated to a complete basis.", "thermal_terms": "An ideal gas at 1 bar, of rigid rotors with PBE0-D3(BJ)'s unscaled harmonic vibrations. The entropy of modes under about 100 cm⁻¹ is damped by Grimme's formula. Only one conformer counts, so entropies and free energies of floppy molecules are rough. All the methods share these terms, and the spin–orbit shift.", "charges_and_bond_orders": "Intrinsic charges and spin populations come from the DFT code's own form of intrinsic atomic orbitals, and bond orders are Wiberg–Mayer indices in similar orbitals.", "spin_orbit_coupling": "Only degenerate radicals' first-order lowering is counted, from their PBE0 orbitals, or for a free atom from the DFT code's built-in PBE atom."}, "check_against_measurements": "On 25 measured binding enthalpies of neutral ligands (mostly CO on transition metals, and amines and ethers on group 13), ωB97M-V is off by a mean of 13 kJ/mol (12%), and misses the marks that were set beforehand. Its changes between like molecules are 52% off, and 23 of the 27 clear ones have the right sign. The other methods' mean errors are PBE0-D3(BJ) 14% (a miss), r²SCAN-D4 17% (a miss), ωB97M(2) 27% (a miss), CCSD(T) 9.9% on 18. CCSD(T)'s leaves out 2 cases with a free Cu atom or opposed spins, withheld by a rule made after this check showed that such values can be far off.", "check_of_the_search": "Of 139 random reactions that were searched again, with 2.5 times the effort and other random starts, 0 of 263 species and 2 of 32 saddles came out over 4 kJ/mol lower. The largest fall in a barrier was 41 kJ/mol (13%). The reaction enthalpies moved by a mean of 0.1 kJ/mol (0.04%). That leaves out 1 whose repeat hadn't ended.", "doubts": ["Some of these results are doubtful; see the notes after them."], "products_less_reactants": {"enthalpy_at_298_K_kJ_per_mol": {"ωB97M-V": 34.8, "PBE0-D3(BJ)": 44.8, "r²SCAN-D4": 87.9, "ωB97M(2)": 184.2, "CCSD(T)": 91.2}, "agreement": "The 5 values agree on its sign. They span 149 kJ/mol, or 430% of ωB97M-V's.", "its_parts_kJ_per_mol": {"ωB97M-V electronic energy": 42.5, "spin–orbit shift": 0.0, "PBE0-D3(BJ) zero-point energy": -8.3, "heating to 298 K": 0.5}, "PBE0-D3(BJ)_entropy_at_298_K_J_per_mol_K": 153, "ωB97M-V_Gibbs_energy_at_1_bar_kJ_per_mol": {"298 K": -11, "500 K": -44, "700 K": -76}, "D3(BJ)_dispersion's_part_of_PBE0's_value_kJ_per_mol": 9.8}, "the_broken_bond_in_PBE0-D3(BJ)": {"ligand": "NCMe", "distances_Å": {"Co–N": 1.818}, "bond_order": 0.5, "relaxed_force_constant_N_per_m": 227, "ligand's_intrinsic_charge_e": 0.05, "ligand's_Bader_charge_e": -0.05, "electronic_energy_to_part_the_unrelaxed_fragments_kJ_per_mol": 73, "their_relaxation_afterwards_kJ_per_mol": {"the rest": -21, "the ligand": 0}}, "ceilings_on_the_rate": {"method": "A rough ceiling, as no path was searched: the equilibrium constant, times the rate at which the two products would rejoin if every collision of hard spheres 5 Å across did so, and at most kT/h. A barrier to rejoining, a change of spin or the need to line up makes the real rate lower, perhaps by powers of ten. It's the forward rate alone, in the high-pressure limit, so a small molecule at a reactor's pressure can be far slower, and a surface far faster. The rates aren't checked against measurements, and an error of 10 kJ/mol changes one 8-fold at 300 °C. The methods share their entropies, whose error can be tenfold too, and isn't in the spread.", "200 °C": {"log10_of_the_rate_per_s": {"ωB97M-V": 13.0, "PBE0-D3(BJ)": 13.0, "r²SCAN-D4": 8.3, "ωB97M(2)": -2.3, "CCSD(T)": 7.9}, "spread_across_methods_in_powers_of_ten": 15.3, "at the cap that kT/h sets": ["ωB97M-V", "PBE0-D3(BJ)"]}, "300 °C": {"log10_of_the_rate_per_s": {"ωB97M-V": 13.1, "PBE0-D3(BJ)": 13.1, "r²SCAN-D4": 10.0, "ωB97M(2)": 1.2, "CCSD(T)": 9.7}, "spread_across_methods_in_powers_of_ten": 11.8, "at the cap that kT/h sets": ["ωB97M-V", "PBE0-D3(BJ)"]}, "400 °C": {"log10_of_the_rate_per_s": {"ωB97M-V": 13.1, "PBE0-D3(BJ)": 13.1, "r²SCAN-D4": 11.2, "ωB97M(2)": 3.7, "CCSD(T)": 11.0}, "spread_across_methods_in_powers_of_ten": 9.4, "at the cap that kT/h sets": ["ωB97M-V", "PBE0-D3(BJ)"]}}, "species": [{"species": "CoCp(CO)(NCMe)", "name": "(acetonitrile)(carbonyl)(cyclopentadienyl)cobalt", "formula": "C8H8CoNO", "spin": "singlet", "spins_tried": ["singlet", "triplet"], "electronic_energies_of_other_low_spins_over_this_one_kJ_per_mol": {"triplet": {"ωB97M-V": 1.8, "PBE0-D3(BJ)": 9.2, "r²SCAN-D4": 46.5, "ωB97M(2)": 150.3}}, "starts_relaxed": {"by the learned potential": 66, "by DFT, until clearly higher": 3}, "in_PBE0-D3(BJ)": {"bonds_to_the_centre": [{"ligand": "Cp", "count": 1, "binds": "by 5 of its 5 possible donor atoms", "distances_Å": {"Co–C": [2.047, 2.077, 2.08, 2.112, 2.113]}, "sum_of_those_bonds'_orders": 1.1, "ligand's_intrinsic_charge_e": -0.51}, {"ligand": "CO", "count": 1, "distances_Å": {"Co–C": 1.718}, "bond_order": 1.06, "relaxed_force_constant_N_per_m": 350, "ligand's_intrinsic_charge_e": -0.2}, {"ligand": "NCMe", "count": 1, "distances_Å": {"Co–N": 1.818}, "bond_order": 0.5, "relaxed_force_constant_N_per_m": 227, "ligand's_intrinsic_charge_e": 0.05}], "angles_degrees": {"C–Co–Cp": [134], "C–Co–N": [94], "Cp–Co–N": [132]}, "centre's_charge_e": {"intrinsic": 0.66, "Bader": 0.67}, "dipole_moment_D": 5.37, "highest_filled_level_eV": -4.78, "orbital_gap_eV": 4.23, "zero_point_energy_kJ_per_mol": 369.0, "entropy_at_298_K_J_per_mol_K": 455, "strongest_harmonic_infrared_bands_[cm⁻¹,km/mol]": [[567, 29], [807, 59], [992, 38], [2069, 1057], [2383, 192]], "atoms_Å": "Co 0.000 0.000 0.000; C 0.007 -1.494 1.495; C -1.326 -1.114 1.153; C -1.563 -1.405 -0.211; C -0.340 -1.878 -0.742; C 0.621 -1.956 0.320; H 0.463 -1.408 2.468; H -2.042 -0.676 1.833; H -2.484 -1.251 -0.751; H -0.161 -2.161 -1.767; H 1.640 -2.294 0.219; C 1.023 0.639 -1.224; O 1.713 1.046 -2.047; C -0.847 3.901 1.878; C -0.563 2.629 1.256; N -0.336 1.615 0.762; H -0.775 4.701 1.140; H -1.857 3.900 2.292; H -0.138 4.102 2.683"}}, {"species": "CoCp(CO)", "name": "carbonyl(cyclopentadienyl)cobalt", "formula": "C6H5CoO", "spin": "triplet", "⟨S²⟩_in_ωB97M-V": 2.032, "spins_tried": ["singlet", "triplet"], "electronic_energies_of_other_low_spins_over_this_one_kJ_per_mol": {"broken-symmetry singlet (a mixture of spins, with ⟨S²⟩ = 0.99 in ωB97M-V)": {"ωB97M-V": 54.7, "PBE0-D3(BJ)": 51.3, "r²SCAN-D4": 46.6, "ωB97M(2)": 26.5}}, "starts_relaxed": {"by the learned potential": 46, "by DFT, until clearly higher": 2}, "in_PBE0-D3(BJ)": {"bonds_to_the_centre": [{"ligand": "Cp", "count": 1, "binds": "by 5 of its 5 possible donor atoms", "distances_Å": {"Co–C": [2.099, 2.143, 2.143, 2.21, 2.21]}, "sum_of_those_bonds'_orders": 0.86, "ligand's_intrinsic_charge_e": -0.66}, {"ligand": "CO", "count": 1, "distances_Å": {"Co–C": 1.77}, "bond_order": 0.97, "relaxed_force_constant_N_per_m": 302, "ligand's_intrinsic_charge_e": -0.18}], "angles_degrees": {"C–Co–Cp": [139]}, "centre's_charge_e": {"intrinsic": 0.84, "Bader": 0.7}, "centre's_intrinsic_spin_population": 1.93, "dipole_moment_D": 1.11, "highest_filled_level_eV": -6.14, "orbital_gap_eV": 4.41, "zero_point_energy_kJ_per_mol": 241.5, "entropy_at_298_K_J_per_mol_K": 366, "strongest_harmonic_infrared_bands_[cm⁻¹,km/mol]": [[529, 24], [806, 78], [815, 26], [1028, 41], [2118, 1135]], "atoms_Å": "Co 0.000 0.000 0.000; C -2.056 0.420 0.051; C -1.774 -0.519 1.085; C -1.314 -1.710 0.483; C -1.310 -1.521 -0.924; C -1.768 -0.213 -1.192; H -2.470 1.408 0.183; H -1.896 -0.351 2.144; H -1.008 -2.604 1.003; H -1.001 -2.246 -1.661; H -1.885 0.229 -2.170; C 1.683 -0.542 -0.069; O 2.734 -0.984 -0.126"}}, {"species": "MeCN", "name": "acetonitrile", "formula": "C2H3N", "smiles": "CC#N", "spin": "singlet"}], "notes_on_the_results": {"doubts": ["ωB97M-V's reaction energy is 56 kJ/mol below CCSD(T)'s 99 (both electronic), so the main value is unsure.", "The reaction energy by ωB97M(2) lies 96 kJ/mol outside the range of ωB97M-V, PBE0-D3(BJ) and r²SCAN-D4. Either side may be wrong, as where one determinant describes a species badly.", "In ωB97M-V the triplet of CoCp(CO)(NCMe) is only 2 kJ/mol higher, which is too little to be sure of its spin.", "CCSD(T) is unsure for CoCp(CO)(NCMe), whose T1 diagnostic is 0.041.", "CCSD(T) is unsure for CoCp(CO), whose T1 diagnostic is 0.040."]}, "run_times": ["search over shapes, conformers and spins, with the learned potential OrbMol-v2, 3 runs (6 to 19 atoms): 12 to 270 s each on 4 vCPUs (AMD EPYC).", "PBE0-D3(BJ) relaxations and vibrations, in the DFT code, 2 runs (13 to 19 atoms): 352 to 1,856 s each on 8 vCPUs (AMD EPYC).", "single points in four functionals, with PBE0's charges and bond orders, in the DFT code, 4 runs (13 to 19 atoms): 175 to 1,161 s each on 8 vCPUs (AMD EPYC).", "PBE0-D3(BJ) relaxations and vibrations, in the DFT code (6 atoms): 22 s on 4 vCPUs (AMD EPYC).", "single points in four functionals, with PBE0's charges and bond orders, in the DFT code (6 atoms): 14 s on 4 vCPUs (AMD EPYC).", "CCSD(T) in a triple-zeta basis, and MP2 in a quadruple-zeta one, in the DFT code, 2 runs (13 to 19 atoms): 749 to 958 s each on 32 vCPUs (AMD EPYC).", "CCSD(T) in a triple-zeta basis, and MP2 in a quadruple-zeta one, in the DFT code, in which at least one calculation stopped for want of memory (13 atoms): 316 s on 16 vCPUs (AMD EPYC).", "CCSD(T) in a triple-zeta basis, and MP2 in a quadruple-zeta one, in the DFT code (6 atoms): 6 s on 4 vCPUs (AMD EPYC).", "PBE0-D3(BJ) single points of the two unrelaxed fragments, in the DFT code (13 atoms): 23 s on 8 vCPUs (AMD EPYC)."]}